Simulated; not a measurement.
{"conductor": "RuAl (CsCl type)", "boundary": "Σ9 (221)[1-10] symmetric tilt boundary", "disorientation_deg": 38.9, "guest": "Ti in place of Ru", "series": ["The resistance that guests add to the Σ9 (221)[1-10] symmetric tilt boundary of RuAl (CsCl type)", "The resistance that Ti adds to conductors' grain boundaries"], "method": "Landauer transmission at zero bias between two semi-infinite perfect crystals, from plane-wave PAW DFT in our DFT code, in r²SCAN, PBEsol and LAK (the meta-GGA of Lebeda, Aschebrock and Kümmel), all on one structure. The junction's potential comes from a slab of 97 atoms, with about 15 Å or more of each crystal, k-points that span 38 Å or more, a Gaussian smearing of 0.1 eV and no search for lower electronic states. Each crystal's potential comes from a bulk run of its own. The plane waves fade out smoothly around 450 eV in r²SCAN, 360 eV in PBEsol and 570 eV in LAK. The conductance per area, G, is averaged over the electrons' energies at 300 K, with the atoms at rest, and is summed over 865 inequivalent k-points in r²SCAN, which the program refined. With G₁ and G₂ the perfect crystals' ballistic conductances, the specific resistance is 1/G − (1/G₁ + 1/G₂)/2, a formula that takes the arriving electrons' directions to be randomised. 1 fΩ m² is 10⁻¹⁵ Ω m². Those sizes and methods are of the cell with 3.75 guests per nm². The clean boundary has the same cutoffs, in its own repeat.", "structure_found_by": "The clean boundary is flat, ordered and at 0 K. 1,009 trials on interatomic potentials, ranked by the learned potential PET-MAD, proposed its forms, at the crystal's own composition. r²SCAN relaxed the best in a periodic bicrystal, whose boundaries are about 12 Å apart, and this is the lowest that ended soundly, or the simplest that ties with it. It was then set between two perfect crystals at r²SCAN's lattice, which were held at the offset of that bicrystal's grains, and r²SCAN relaxed the 19 Å between them again, in a slab with about 7 Å or more of each. At 1.25 guests per nm², a learned potential proposed the guest's sites, r²SCAN relaxed 4 of them, and the lowest sound one was taken. Each denser cell starts from that site in a smaller repeat, with no new search, so it needn't be the lowest form at its coverage, and whether it would form wasn't calculated. Every cell was relaxed as a bicrystal with guests at one of its two boundaries, whose grains could part and slide, and then between perfect crystals as the clean one was. The guests are an ordered array, and not a random one. The dilute guest had no moment over 0.1 μB, so no cell has spin.", "tests": "On 15 ordered grain boundaries in 11 conductors, 25 Å of each crystal in the slab changed the resistance by at most 0.5%. Relaxing a region about 10 Å thicker around each of those boundaries changed its resistance by at most 2%. As a second code, SIESTA with TBtrans repeated 200 of our smaller ordered boundaries in PBEsol, on the same structures and by the same formula. Of those, 95 had a guest, and 183 were drawn at random. It gave no result on 2 more. Our DFT code's whole resistance differed from SIESTA's by a median 1.3%, and by at most 20%. In seven null tests, in which the guest was the host's own atom in a shaken supercell, the resistance came within 1.5% of the clean boundary's, and our margin for a real change is twice that. Without the refined run, what the guests add in the main method moved by a median 0.2% of the clean boundary's resistance, and by at most 3%, in 51 cells of 19 cases. A null test at copper's coherent twin was then 3.6% off, so without that run the margin is 7% at a boundary that reflects under a tenth.", "lab_check": "We found no usable measurement of what a known amount of an impurity adds to a boundary's resistance. On elemental metals' clean boundaries this method missed its lab check, as in earlier studies, since real polycrystals resisted up to several times as much.", "the_dilute_site": {"about": "In r²SCAN, PBEsol and RPBE, on r²SCAN's structures, scaled to each method's lattice, at a fixed length and at 0 K. A negative energy favours the boundary over the guest's lowest such site in the bulk. In 20 tests, twice the area moved such an energy by about 0.04 eV on average (3 to 6% of the mean size), and by 0.2 eV at most. The lab check above isn't of these energies.", "sort": "in place of Ru", "distance_from_the_boundary's_plane_A": 2.63, "segregation_energy_eV": {"r²SCAN": -0.94, "PBEsol": -0.96, "RPBE": -0.89}}, "by_coverage": [{"guests_per_nm2": 1.25, "guests'_spacing_along_their_rows_and_between_those_A": [8.9, 8.9], "doubts": ["Some of these results are doubtful; see the notes after them."], "results": {"r²SCAN": {"specific_resistance_fOhm_m2": 1.1, "conductance_per_fOhm_m2": 0.547, "perfect_crystal's_ballistic_conductance_per_fOhm_m2": 1.38, "percent_of_channels_reflected": 60.3, "program's_estimate_of_the_k_sum's_error_in_the_conductance_percent": 0.8}, "PBEsol": {"specific_resistance_fOhm_m2": 1.06, "conductance_per_fOhm_m2": 0.5601, "perfect_crystal's_ballistic_conductance_per_fOhm_m2": 1.38, "percent_of_channels_reflected": 59.3, "program's_estimate_of_the_k_sum's_error_in_the_conductance_percent": 0.8}, "LAK": {"specific_resistance_fOhm_m2": 1.16, "conductance_per_fOhm_m2": 0.5286, "perfect_crystal's_ballistic_conductance_per_fOhm_m2": 1.38, "percent_of_channels_reflected": 61.6, "program's_estimate_of_the_k_sum's_error_in_the_conductance_percent": 0.8}}, "clean_boundary's_specific_resistance_fOhm_m2": {"r²SCAN": 0.85, "PBEsol": 0.819, "LAK": 0.901}, "added_resistance_fOhm_m2": {"r²SCAN": 0.252, "PBEsol": 0.24, "LAK": 0.264}, "added_as_percent_of_the_clean": {"r²SCAN": 30, "PBEsol": 29, "LAK": 29}, "agreement": "All 3 methods with a value have it raise the resistance, by 29% to 30%.", "in_r²SCAN": {"guest's_neighbours_within_1.25_times_its_shortest_bonds_A": {"Ru": [2.49, 2.51, 2.51], "Al": [2.63, 2.67, 2.67, 2.92, 2.93, 2.93, 3.05]}, "widening_over_the_clean_boundary_A": 0.03, "grains'_slide_from_the_start_A": 0.02, "largest_change_in_a_distance_under_3.5_A_from_the_start_A": 0.05, "guest's_Bader_charge_e": 1.27}, "notes_on_the_results": {"doubts": ["In r²SCAN and PBEsol and LAK this cell or the clean one lacks the second, refined self-consistent run, so their difference is less sure."]}}, {"guests_per_nm2": 3.75, "guests'_spacing_along_their_rows_and_between_those_A": [4.2, 6.3], "doubts": ["Some of these results are doubtful; see the notes after them."], "results": {"r²SCAN": {"specific_resistance_fOhm_m2": 1.38, "conductance_per_fOhm_m2": 0.4757, "perfect_crystal's_ballistic_conductance_per_fOhm_m2": 1.38, "percent_of_channels_reflected": 65.5, "program's_estimate_of_the_k_sum's_error_in_the_conductance_percent": 0.8}, "PBEsol": {"specific_resistance_fOhm_m2": 1.35, "conductance_per_fOhm_m2": 0.4823, "perfect_crystal's_ballistic_conductance_per_fOhm_m2": 1.38, "percent_of_channels_reflected": 65.0, "program's_estimate_of_the_k_sum's_error_in_the_conductance_percent": 0.8}, "LAK": {"specific_resistance_fOhm_m2": 1.43, "conductance_per_fOhm_m2": 0.4629, "perfect_crystal's_ballistic_conductance_per_fOhm_m2": 1.38, "percent_of_channels_reflected": 66.4, "program's_estimate_of_the_k_sum's_error_in_the_conductance_percent": 0.8}}, "clean_boundary's_specific_resistance_fOhm_m2": {"r²SCAN": 0.85, "PBEsol": 0.819, "LAK": 0.901}, "added_resistance_fOhm_m2": {"r²SCAN": 0.526, "PBEsol": 0.529, "LAK": 0.533}, "added_as_percent_of_the_clean": {"r²SCAN": 62, "PBEsol": 65, "LAK": 59}, "agreement": "All 3 methods with a value have it raise the resistance, by 59% to 65%.", "in_r²SCAN": {"guest's_neighbours_within_1.25_times_its_shortest_bonds_A": {"Al": [2.61, 2.61, 2.64, 2.81, 2.81, 2.87, 2.99, 3.26], "Ru": [2.64, 2.64, 2.71, 3.15, 3.17, 3.17]}, "widening_over_the_clean_boundary_A": 0.1, "grains'_slide_from_the_start_A": 0.18, "largest_change_in_a_distance_under_3.5_A_from_the_start_A": 0.2, "guest's_Bader_charge_e": 1.25}, "notes_on_the_results": {"doubts": ["In r²SCAN and PBEsol and LAK this cell or the clean one lacks the second, refined self-consistent run, so their difference is less sure."]}}], "the_boundary": {"about": "In r²SCAN, for the clean boundary in the periodic bicrystal. A bond joins unlike atoms within 3.23 Å. An atom is disturbed if its neighbours lie, as a root mean square, over a tenth of the shortest bond from their places in either grain.", "lattice_constants_A": [2.983, 2.983, 2.983], "energy_J_m2": 1.582, "excess_volume_A3_per_A2": 0.28, "repeat's_area_A2": 26.7, "the_boundary's_plane_is": "a mirror", "disturbed_atoms_per_nm2": 41.2, "net_bonds_missing_per_nm2": 7.5, "shortest_distances_A": {"bicrystal": {"Al–Al": 2.75, "Al–Ru": 2.34, "Ru–Ru": 2.53}, "bulk": {"Al–Al": 2.98, "Al–Ru": 2.58, "Ru–Ru": 2.98}}}, "structure_at_3.75_guests_per_nm2": {"guest's_place_among_the_atoms_between_counted_from_0": 12, "repeat_in_the_plane_A": [[4.2186, 0.0, 0.0], [2.1093, 6.328, 0.0]], "lower_crystal": {"fills_the_heights_below_A": 2.872, "vectors_A": [[4.2186, 0.0, 0.0], [-2.1093, 6.328, 0.0], [0.0, -2.8124, 0.9943]], "atoms_A": [["Ru", 2.11, -0.018, 6.104], ["Al", 2.11, -0.721, 8.59]]}, "atoms_between_A": [["Ru", 4.219, 2.096, 3.123], ["Al", 2.11, 0.693, 3.616], ["Ru", 2.11, 5.608, 4.102], ["Al", 4.219, 4.189, 4.631], ["Ru", 2.109, 2.804, 5.106], ["Al", 4.219, 1.398, 5.62], ["Ru", 4.219, 6.295, 6.071], ["Al", 2.109, 4.901, 6.594], ["Ru", 4.219, 3.527, 7.209], ["Al", 2.109, 2.062, 7.514], ["Ru", 4.218, 0.64, 8.106], ["Al", 4.218, 5.717, 8.511], ["Ti", 2.109, 4.139, 9.489], ["Al", 4.218, 2.612, 9.595], ["Ru", 2.109, 1.485, 10.011], ["Al", 4.218, 0.159, 10.695], ["Ru", 4.218, 4.819, 10.92], ["Ru", 4.218, 2.268, 12.229], ["Al", 2.109, 0.746, 12.26], ["Al", 2.109, 3.64, 12.706], ["Ru", 4.218, 4.977, 13.537], ["Al", 4.218, 0.206, 13.961], ["Ru", 2.109, 1.587, 14.451], ["Al", 4.218, 2.9, 14.932], ["Ru", 2.109, 4.39, 15.325], ["Al", 4.218, 5.821, 15.983], ["Ru", 4.218, 0.874, 16.442], ["Al", 2.109, 2.298, 16.924], ["Ru", 4.218, 3.688, 17.401], ["Al", 2.109, 5.08, 17.879], ["Ru", 2.109, 0.174, 18.43], ["Al", 4.218, 1.587, 18.907], ["Ru", 2.109, 2.988, 19.403], ["Al", 4.218, 4.384, 19.89], ["Ru", 2.109, 5.794, 20.391], ["Al", 2.109, 0.875, 20.901], ["Ru", 4.218, 2.281, 21.393]], "upper_crystal": {"fills_the_heights_above_A": 21.639, "vectors_A": [[-4.2186, 0.0, 0.0], [2.1093, -6.328, 0.0], [0.0, 2.8124, 0.9943]], "atoms_A": [["Ru", 2.109, 0.169, 18.408], ["Al", 2.109, 0.872, 20.894]]}}, "run_times": ["r²SCAN relaxation between two leads, in our DFT code (65 atoms): 10 s on one H200.", "r²SCAN relaxation of a bicrystal and its third vector, in our DFT code, 2 runs (144 atoms): 50 to 101 s each on 32 vCPUs (AMD EPYC, AMD EPYC 9755).", "r²SCAN relaxation between two leads, in our DFT code, 2 runs (65 to 195 atoms): 46 to 340 s each on 32 vCPUs (AMD EPYC).", "r²SCAN transmission in our DFT code (291 atoms): 234 s on one H100.", "PBEsol transmission in our DFT code (291 atoms): 177 s on one H100.", "LAK transmission in our DFT code (291 atoms): 272 s on one H100.", "r²SCAN transmission in our DFT code, 2 runs (97 atoms): 387 to 611 s each on 32 vCPUs (AMD EPYC, Intel Xeon).", "PBEsol transmission in our DFT code, 2 runs (97 atoms): 496 to 504 s each on 32 vCPUs (AMD EPYC, AMD EPYC 9755).", "LAK transmission in our DFT code, 2 runs (97 atoms): 640 to 682 s each on 32 vCPUs (AMD EPYC, AMD EPYC 9755).", "r²SCAN relaxation of a bicrystal and its third vector, in our DFT code, 2 runs (48 atoms): 22 to 120 s each on 16 vCPUs (Intel Xeon 6975P-C)."]}